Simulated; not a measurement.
{"formula": "Cu6TaNbSe8", "space_group": "F-43m", "property": "point defect", "of": {"defect": "Cu on Nb's site"}, "method": {"name": "HSE06 supercell at one k-point, with the atoms held where r²SCAN left them after a search in PBEsol, and corrected for its size", "program": "VASP 6.6.1, with our DFT code for the band gap and the permittivities, and pydefect 0.10.1 for the correction"}, "notes": ["Where Cu has a partly filled d or f shell, its levels are less sure, since its structures and spins come from semilocal functionals, and a hybrid too can misplace such a shell.", "Each charge's spin was chosen at a k-point that splits degenerate levels, and in PBEsol unless another came close there, so a higher one may be the true one. Only the nearest neighbours are listed, so longer bonds may be left out.", "The remaining notes are on the crystal's structure and ground state.", "r²SCAN puts Cu's and Ag's filled d levels too high, so such a compound's gap is typically 0.6 to 1.1 eV too narrow, and can close."], "caution": "Some of these results are doubtful; see the notes after them.", "structure": {"cell": {"a": 11.33}, "sites": [["Cu", "24f", 0.2503, 0, 0], ["Ta", "4a", 0, 0, 0], ["Nb", "4b", 0.5, 0.5, 0.5], ["Se", "16e", 0.1245, 0.1245, 0.1245], ["Se", "16e", 0.6247, 0.6247, 0.6247]], "relaxed_in": "r²SCAN", "starting_structure": "a calculated one from the Materials Project"}, "values": {"host_band_gap_eV": 2.3, "stable_charges": [1, 0, -1, -2], "transition_levels": [{"charges": "+1/0", "above_valence_band_eV": 0.03, "below_conduction_band_eV": 2.27}, {"charges": "0/-1", "above_valence_band_eV": 0.74, "below_conduction_band_eV": 1.55}, {"charges": "-1/-2", "above_valence_band_eV": 1.88, "below_conduction_band_eV": 0.42}]}, "ground_state": {"method": "r²SCAN", "program": "our DFT code", "energy_above_hull_meV_per_atom": 0, "magnetic_order": "none"}, "notes_on_the_results": {"notes": ["Charges from +2 to −4 were calculated, in a supercell of 64 atoms whose images lie 11.3 Å apart. There, at one mean-value k-point, away from Γ, VASP relaxed 22 defect structures with PBEsol, and then, with r²SCAN, the best at each charge that the defect held. A relaxation stops, often at its first step in the second functional, once it is predicted to gain under 4 meV more in the first or 8 meV in the second, and that gain is counted. One that runs out of steps may have up to 50 meV left. The size correction (after Kumagai and Oba) uses a static permittivity of 7.0.", "VASP then ran HSE06 on six of the defect's structures and on the perfect cell, with the atoms held. Those are the states that were stable in r²SCAN or might become so, with any other spin that lay lowest in PBEsol but that neither of the two could hold, and the hybrid hasn't tested any other charge. The valence-band top is the perfect cell's highest level, moved by r²SCAN's step from its k-point to the true top, and the gap of 2.3 eV is HSE06's by our DFT code. These values leave out spin–orbit coupling, which narrows the ground state's gap by 0.02 eV.", "As the Fermi level rises through the gap, the defect's charge goes from +1 to 0, then −1, then −2. (+1/0) lies 0.03 eV above the valence-band top and 2.27 eV below the conduction-band bottom. (0/−1) lies 0.74 eV above the valence-band top and 1.55 eV below the conduction-band bottom. (−1/−2) lies 1.88 eV above the valence-band top and 0.42 eV below the conduction-band bottom.", "Counting from the valence-band top, the study from r²SCAN's energies, in the same gap, has (+1/0) at 0.47 eV; (0/−1) at 1.08 eV; (−1/−2) at 1.99 eV.", "At a charge of −2, with two unpaired electrons and 65% of the atoms' spin on one Cu and four Se, it has 4 Se at 2.47 Å and 6 Cu at 2.66 to 2.85 Å, where Nb had 4 Se at 2.45 Å and 6 Cu at 2.83 Å. At a charge of −1, with three unpaired electrons and 65% of the atoms' spin on one Cu and four Se, it has 4 Se at 2.42 Å and 6 Cu at 2.75 to 2.79 Å, where Nb had 4 Se at 2.45 Å and 6 Cu at 2.83 Å. At a charge of 0, with two unpaired electrons and 57% of the atoms' spin on two Se and two Cu, it has 4 Se at 2.40 Å and 6 Cu at 2.74 to 2.81 Å, where Nb had 4 Se at 2.45 Å and 6 Cu at 2.83 Å. At a charge of +1, with one unpaired electron and 31% of the atoms' spin on one Se, it has 4 Se at 2.38 Å and 6 Cu at 2.72 to 2.83 Å, where Nb had 4 Se at 2.45 Å and 6 Cu at 2.83 Å.", "In r²SCAN another spin lay about as low at a charge of 0. The hybrid may not have been run with that spin, so such a charge may be more stable than it seems here.", "The level (+1/0) lies so near the valence-band top that the charge +1 may not be stable."], "on_the_method": {"known_error": "This sort of defect wasn't checked systematically, but donors' levels deeper than 0.1 eV were 0.3 eV from measured ones on average, and anion vacancies' 0.5 eV."}}, "run_times": {"this_property": ["Our DFT code, r²SCAN single point (16 atoms, 3×3×3 k-mesh): 14 s on 4 vCPUs (AMD EPYC).", "Our DFT code, HSE06 single point with band energies (16 atoms, 3×3×3 k-mesh, bands at 1 k-point): 56 s on 16 vCPUs (AMD EPYC).", "Our DFT code, r²SCAN single point with band energies (16 atoms, 4×4×4 k-mesh, bands at 4 k-points): 25 s on 4 vCPUs (AMD EPYC).", "Our DFT code, r²SCAN DFPT Γ-point phonons, permittivity and Born charges with their ground state (16 atoms, 4×4×4 k-mesh, further k-points of its own for the field's response): 63 s on 16 vCPUs (AMD EPYC).", "pydefect, finite-size charge corrections, 29 runs: 2 to 4 s each on 4 vCPUs, summing to 73 s.", "Its runs, timed or not, include those on the perfect crystal, and the semilocal search for the defect's structures."]}}